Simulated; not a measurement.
{"formula": "BaSr3Zn2", "space_group": "C2/m", "property": "plasma frequency and Fermi velocity", "method": {"name": "r²SCAN", "program": "The DFT code and BoltzTraP2 26.3.1", "known_error": "In our tests on 28 metals, its plasma frequencies missed the measured ones by 13% in the median and were mostly too high, most of all in the magnets Fe and FeSn, at 1.7 and 2.6 times the measured."}, "notes": ["Those differ slightly, which adds to the error of any difference between the runs, and can by itself fail a check.", "BoltzTraP2 interpolated the bands from 842 irreducible k-points. The sums over the Fermi surface are at 300 K, without spin–orbit coupling. The plasma frequency is Drude's, unscreened. All electrons are taken to have one mean free path λ, which isn't calculated. Correlations that make electrons heavier are left out.", "These are the figures of the magnetic order that is given, and can change much with that order."], "caution": "The crystal's structure or ground state is in some doubt; see the notes after the results.", "structure": {"cell": {"a": 19.117, "b": 4.56, "c": 13.457, "beta": 120.74}, "sites": [["Ba", "4i", 0.1595, 0, 0.2418], ["Sr", "4i", 0.1513, 0, 0.7469], ["Sr", "4i", 0.4145, 0, 0.5584], ["Sr", "4i", 0.418, 0, 0.0668], ["Zn", "4i", 0.2345, 0, 0.5349], ["Zn", "4i", 0.2373, 0, 0.0336]], "relaxed_in": "r²SCAN", "starting_structure": "a calculated one from the Alexandria database"}, "values": {"plasma_frequency_eV": 1.68, "rms_fermi_velocity_1e5_m_per_s": 2.63, "resistivity_times_mean_free_path_1e-16_ohm_m2": 58.5, "lowest_plasma_frequency_eV": 0.83, "highest_plasma_frequency_eV": 2.56, "resistivity_times_mean_free_path_along_best_axis_1e-16_ohm_m2": 30.2, "resistivity_times_mean_free_path_along_worst_axis_1e-16_ohm_m2": 137, "spin_polarisation_of_current_percent": -9}, "ground_state": {"method": "r²SCAN", "program": "dft", "energy_above_hull_meV_per_atom": null, "magnetic_order": "ferrimagnetic", "kind_of_order_is_decided_in_this_method": false}, "notes_on_the_results": {"notes": ["The plasma frequency is 2.56 eV along b, 1.11 at 9° from a and 0.83 at 9° from the normal to the ab plane, with a root mean square of 1.68.", "The resistivity times λ is 30.2 × 10⁻¹⁶ Ω m² along b, 91.7 at 15° from a and 137 at 15° from the normal to the ab plane, with a harmonic mean of 58.5.", "The mean plasma frequency is 1.14 eV for the majority spin and 1.24 eV for the minority spin, which add in squares. In these sums the two spins have 0.39 and 0.27 states per eV and atom, with root-mean-square velocities of 2.30 and 3.05 × 10⁵ m/s. With one relaxation time, the current's spin polarisation is 9%, in favour of the minority spin.", "The remaining notes are on the crystal's structure and ground state.", "The magnetic order is undecided, since the lowest states are too close to rank with confidence. The spin density's absolute value adds up to 2.29 μB per formula unit, and the moments within atomic spheres, without their signs, to 0.19. Before it's relaxed, this state lies 20 meV per atom below the one without spin. DFT often gives a metal weak moments that the real one lacks, so this one's may not be real.", "The lowest antiferromagnetic state lies level with this one, with the full k-points and before either is relaxed.", "In its magnetic order, a distortion shifts atoms by up to 0.06 Å, which is averaged out in the structure that is given.", "The energy above the hull has no value, since the competing phases weren't searched for spins that no one atom holds, which could lower them too."]}, "run_times": {"this_property": ["r²SCAN single point with band energies, with its SCF unconverged (12 atoms, 270 k-points, bands at 51 k-points, spin-polarised): 48 min on 4 vCPUs (Intel Xeon).", "r²SCAN single point with band energies (12 atoms, 270 k-points, bands at 51 k-points, spin-polarised): 27 min on 16 vCPUs (Intel Xeon).", "BoltzTraP2, band interpolation and Boltzmann transport, 3 runs (12 atoms, 17 bands): from 4 s (319 irreducible k-points) to 8 s (842 irreducible k-points) on 16 vCPUs (AMD EPYC), summing to 17 s.", "BoltzTraP2, band interpolation and Boltzmann transport (12 atoms, 17 bands, 111 irreducible k-points): 6 s on 4 vCPUs (AMD EPYC).", "r²SCAN single point with band energies, 6 runs (12 atoms, 270 k-points, spin-polarised): from 3.5 min (bands at 111 k-points) to 9.7 min (bands at 320 k-points) on 16 vCPUs (Intel Xeon), summing to 39 min.", "Together these used 21 vCPU-hours."]}}